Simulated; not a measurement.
{"series": "Core levels of the products of the adsorption of oxidants on Si(111), with one H on each top Si atom", "what_changes": "the oxidant", "about": "These values are gathered from the members' own records, and the series may have further members that aren't given here. A pair of members is compared in the methods that have both. The methods disagree on it if two put it in opposite orders, each by more than any stated margin, and it's otherwise too close to tell if one is within that margin. Signs are counted likewise. A percentage is null where the mean size is within the margin. Agreement between methods doesn't show that they're right.", "quantities": [{"quantity": "O 1s binding energy from the clean face's vacuum level, in eV", "methods_and_checks": ["Plane-wave PAW DFT in VASP 6.6.1, as the difference of total energies with and without a core hole, corrected on a surface for the hole's periodic images. Each functional takes the same structure, which r²SCAN+rVV10 in our DFT code relaxed, mostly from a learned potential's proposal. Each element's binding energies are tied to one measured line, so the functionals' agreement on their size shows little, and it's their changes between members that test them. The runs have a frozen core, and on our test molecules r²SCAN's 2p shifts of Al, Si, P and S were on average 6 to 7% larger than all-electron PySCF's, by up to 0.6 eV, and some metals' were off by as large a share or more. A small shift whose initial- and final-state parts nearly cancel can be off by a larger one. A member with unlike atoms of an element gives the sort that its note names. Unless the quantity names an element, that atom can be of another element from one member to the next, as the one that binds comes first. Outside metals each face has its own zero, its vacuum level, so a change of binding energy between faces includes that of their potentials, and spectra wouldn't show it as it stands. Members can differ in their site and coverage, and their own records have the known errors."], "members": [{"member": "H2O2", "note": "1s of O in OH, bonded to H, and to Si of the surface", "r²SCAN": 536.64, "HSE06": 536.57, "PBEsol": 536.66}, {"member": "N2O", "note": "1s of O, bonded to 2 Si of the surface", "r²SCAN": 535.82, "HSE06": 535.72, "PBEsol": 535.86}], "agreement": {"margin": 0.1, "all methods": {"on_each_member's_sign": {"agree": 2, "disagree": 0}, "on_each_pair's_order": {"agree": 1, "disagree": 0}}, "HSE06 against r²SCAN": {"on_each_member's_sign": {"agree": 2, "disagree": 0}, "on_each_pair's_order": {"agree": 1, "disagree": 0}, "mean_difference": -0.085, "mean_absolute_difference_as_percent_of_the_mean_size": 0.0, "mean_absolute_difference_in_changes_between_members_as_percent_of_their_mean_size": 3.7}, "PBEsol against r²SCAN": {"on_each_member's_sign": {"agree": 2, "disagree": 0}, "on_each_pair's_order": {"agree": 1, "disagree": 0}, "mean_difference": 0.03, "mean_absolute_difference_as_percent_of_the_mean_size": 0.0, "mean_absolute_difference_in_changes_between_members_as_percent_of_their_mean_size": 2.4}}}, {"quantity": "shift of the named atom's line from the free molecule's, in eV", "methods_and_checks": ["Plane-wave PAW DFT in VASP 6.6.1, as the difference of total energies with and without a core hole, corrected on a surface for the hole's periodic images. Each functional takes the same structure, which r²SCAN+rVV10 in our DFT code relaxed, mostly from a learned potential's proposal. Each element's binding energies are tied to one measured line, so the functionals' agreement on their size shows little, and it's their changes between members that test them. The runs have a frozen core, and on our test molecules r²SCAN's 2p shifts of Al, Si, P and S were on average 6 to 7% larger than all-electron PySCF's, by up to 0.6 eV, and some metals' were off by as large a share or more. A small shift whose initial- and final-state parts nearly cancel can be off by a larger one. A member with unlike atoms of an element gives the sort that its note names. Unless the quantity names an element, that atom can be of another element from one member to the next, as the one that binds comes first. Outside metals each face has its own zero, its vacuum level, so a change of binding energy between faces includes that of their potentials, and spectra wouldn't show it as it stands. Members can differ in their site and coverage, and their own records have the known errors."], "members": [{"member": "H2O2", "note": "1s of O in OH, bonded to H, and to Si of the surface; counted from free H2O2's O bonded to H and O", "r²SCAN": -4.24, "HSE06": -4.33, "PBEsol": -4.31}, {"member": "N2O", "note": "1s of O, bonded to 2 Si of the surface; counted from free N2O's O bonded to N", "r²SCAN": -5.99, "HSE06": -5.96, "PBEsol": -5.96}], "agreement": {"margin": 0.1, "all methods": {"on_each_member's_sign": {"agree": 2, "disagree": 0}, "on_each_pair's_order": {"agree": 1, "disagree": 0}}, "HSE06 against r²SCAN": {"on_each_member's_sign": {"agree": 2, "disagree": 0}, "on_each_pair's_order": {"agree": 1, "disagree": 0}, "mean_difference": -0.03, "mean_absolute_difference_as_percent_of_the_mean_size": 1.2, "mean_absolute_difference_in_changes_between_members_as_percent_of_their_mean_size": 6.9}, "PBEsol against r²SCAN": {"on_each_member's_sign": {"agree": 2, "disagree": 0}, "on_each_pair's_order": {"agree": 1, "disagree": 0}, "mean_difference": -0.02, "mean_absolute_difference_as_percent_of_the_mean_size": 1.0, "mean_absolute_difference_in_changes_between_members_as_percent_of_their_mean_size": 5.7}}}, {"quantity": "shift from the substrate's own line, of a surface atom that the species has changed, in eV", "methods_and_checks": ["Plane-wave PAW DFT in VASP 6.6.1, as the difference of total energies with and without a core hole, corrected on a surface for the hole's periodic images. Each functional takes the same structure, which r²SCAN+rVV10 in our DFT code relaxed, mostly from a learned potential's proposal. Each element's binding energies are tied to one measured line, so the functionals' agreement on their size shows little, and it's their changes between members that test them. The runs have a frozen core, and on our test molecules r²SCAN's 2p shifts of Al, Si, P and S were on average 6 to 7% larger than all-electron PySCF's, by up to 0.6 eV, and some metals' were off by as large a share or more. A small shift whose initial- and final-state parts nearly cancel can be off by a larger one. A member with unlike atoms of an element gives the sort that its note names. Unless the quantity names an element, that atom can be of another element from one member to the next, as the one that binds comes first. Outside metals each face has its own zero, its vacuum level, so a change of binding energy between faces includes that of their potentials, and spectra wouldn't show it as it stands. Members can differ in their site and coverage, and their own records have the known errors."], "members": [{"member": "H2O2", "note": "2p3/2 of surface Si bonded to 2 Si, and to 2 O of the species", "r²SCAN": 1.54, "HSE06": 1.53, "PBEsol": 1.37}, {"member": "N2O", "note": "2p3/2 of surface Si bonded to H and 2 Si, and to O of the species", "r²SCAN": 0.86, "HSE06": 0.82, "PBEsol": 0.73}], "agreement": {"margin": 0.1, "all methods": {"on_each_member's_sign": {"agree": 2, "disagree": 0}, "on_each_pair's_order": {"agree": 1, "disagree": 0}}, "HSE06 against r²SCAN": {"on_each_member's_sign": {"agree": 2, "disagree": 0}, "on_each_pair's_order": {"agree": 1, "disagree": 0}, "mean_difference": -0.025, "mean_absolute_difference_as_percent_of_the_mean_size": 2.1, "mean_absolute_difference_in_changes_between_members_as_percent_of_their_mean_size": 4.4}, "PBEsol against r²SCAN": {"on_each_member's_sign": {"agree": 2, "disagree": 0}, "on_each_pair's_order": {"agree": 1, "disagree": 0}, "mean_difference": -0.15, "mean_absolute_difference_as_percent_of_the_mean_size": 12.5, "mean_absolute_difference_in_changes_between_members_as_percent_of_their_mean_size": 5.9}}}]}